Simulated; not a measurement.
{"formula": "Ni3TeO6", "space_group": "R3", "property": "relaxed structure and ground state", "method": {"name": "r²SCAN", "program": "dft", "spin_orbit_shift_from": {"band gap": "r²SCAN+SOC", "formation energy": "r²SCAN+SOC"}, "in_general": "The crystal is relaxed with density functional theory in a plane-wave PAW code, using r²SCAN, a meta-GGA functional, with spin. DFT starts from a learned potential's guess (PET-MAD or PET-OMat) where that lies near the starting structure, and from the starting structure too where the guess goes far. A few collinear magnetic orders are tried wherever a moment survives, and the relaxation keeps the starting symmetry unless such an order lowers it. All this is at 0 K, for perfectly ordered crystals, without zero-point energy, spin–orbit coupling, a Hubbard U or long-range dispersion forces."}, "values": {"volume_Å3_per_atom": 10.34, "density_g_per_cm3": 6.42, "formation_energy_eV_per_atom": -1.175, "cohesive_energy_eV_per_atom": 4.5, "band_gap_eV": 1.71, "least_direct_gap_eV": 1.78, "formation_energy_with_spin_orbit_eV_per_atom": -1.168, "band_gap_with_spin_orbit_eV": 1.69, "magnetic_order": "antiferromagnetic", "net_spin_moment_μB_per_formula_unit": 0.0, "largest_atomic_spin_moment_μB": 1.63}, "structure": {"cell": {"a": 5.101, "c": 13.764}, "sites": [["Ni", "3a", 0, 0, 0], ["Ni", "3a", 0, 0, 0.2018], ["Ni", "3a", 0, 0, 0.4935], ["Te", "3a", 0, 0, 0.6939], ["O", "9b", 0.0306, 0.6887, 0.7638], ["O", "9b", 0.0383, 0.3695, 0.2685]], "relaxed_in": "r²SCAN", "starting_structure": "a measured one from the Crystallography Open Database", "before_relaxation": {"space_group": "R3", "cell": {"a": 5.109, "c": 13.767}, "sites": [["Ni", "3a", 0, 0, 0], ["Ni", "3a", 0, 0, 0.2017], ["Ni", "3a", 0, 0, 0.4939], ["Te", "3a", 0, 0, 0.6958], ["O", "9b", 0.032, 0.6917, 0.7659], ["O", "9b", 0.04, 0.3702, 0.2718]]}}, "measured": ["Measured at 292 K: a = 5.109 Å and c = 13.767 Å (Becker and Berger, Acta Crystallographica E, 2006; COD 2211031). The relaxed volume is 0.3% smaller. In the measured cell, the relaxed fractional coordinates put every atom within 0.03 Å of its measured place."], "notes_on_the_results": {"notes": ["Relaxed Ni₃TeO₆: space group R3, 10 atoms in the primitive cell, 10.34 Å³ per atom, 6.42 g/cm³", "Neighbours: Ni1 has 6 O (3 at 2.02 and 3 at 2.09 Å) [NiO₆ octahedron, angles 82 to 102°]. Ni2 has 6 O (3 at 2.02 and 3 at 2.16 Å) [NiO₆ octahedron, angles 80 to 101°]. Ni3 has 6 O (3 at 2.03 and 3 at 2.12 Å) [NiO₆ octahedron, angles 76 to 103°]. Te has 6 O (3 at 1.93 and 3 at 1.97 Å) [TeO₆ octahedron, angles 83 to 97°]. O1 has 1 Te at 1.93 Å and 3 Ni (1 at 2.03, 1 at 2.09 and 1 at 2.16 Å). O2 has 1 Te at 1.97 Å and 3 Ni (2 at 2.02 and 1 at 2.12 Å). The shortest Ni–Ni distance is 2.78 Å.", "Formation energy: −1.175 eV per atom, from ferromagnetic fcc Ni (space group Fm-3m), trigonal Te (space group P3_121) and O₂ molecules.", "Magnetism: undecided, since the lowest states are too close to rank with confidence. One has a net moment of 2.0 μB per formula unit, and the results here are for another, which is antiferromagnetic, with no net moment. Spins are parallel out to 3.00 Å, and opposed in all of the Ni1–Ni2 pairs at 3.46 Å and in none of the Ni1–Ni3 pairs at 3.68 Å. The spins form (001) layers 2.1 to 2.5 Å apart, two up and two down. The moments within atomic spheres, whose radii are about 0.4 of each atom's shortest bond and so grow with it, are Ni1 ±1.61, Ni2 ±1.63, Ni3 ±1.62, O1 ±0.12, O2 ±0.05 μB.", "This is the lowest state found from 17 collinear starts. On the structure relaxed from parallel spins, rougher runs with fewer k-points give the states these energies in meV per Ni, by the share of pairs that are opposed: this order (none of Ni1–Ni2 at 2.79 Å, none of Ni2–Ni3 at 3.00 Å, all of Ni1–Ni2 at 3.45 Å and all of Ni1–Ni3 at 3.78 Å), −16.8; all of Ni1–Ni2 at 2.79 Å, none of Ni2–Ni3 at 3.00 Å, all of Ni1–Ni2 at 3.45 Å and all of Ni1–Ni3 at 3.78 Å, −15.4; none of Ni1–Ni2 at 2.79 Å, 1/3 of Ni2–Ni3 at 3.00 Å, 1/3 of Ni1–Ni2 at 3.45 Å and 2/3 of Ni1–Ni3 at 3.78 Å, −11.9; parallel, 0. With each relaxed and with the full k-points, this state lies 17.8 meV per Ni below parallel spins. The gap depends on the order: in r²SCAN and on the same k-points, the other state, with a net moment of 2.0 μB per formula unit, has a gap that is 0.11 eV narrower. The list leaves out further states, from −10.5 up.", "Band gap (r²SCAN): 1.71 eV, indirect. The least direct gap is 1.78 eV. That is in the zone of the magnetic cell, which is twice as large as the crystal's primitive cell and folds its bands.", "Band gap in r²SCAN, with spin–orbit coupling: 1.69 eV, against 1.71 eV without it.", "Spin moments in μB with the coupling (and without it, on the same k-mesh), given without their signs, and started from the ground state's own along c: Ni 1.62 (1.62). Orbital moments aren't counted.", "In r²SCAN the coupling raises the formation energy by 0.007 eV per atom, to −1.168."]}, "run_times": {"this_calculation": ["r²SCAN single point, 23 runs: from 4 s (10 atoms, 4×4×4 k-mesh, light settings) to 2.6 min (20 atoms, 256 k-points, spin-polarised) on 4 vCPUs, summing to 8.4 min.", "r²SCAN relaxation, 3 runs (spin-polarised): from 10 s (10 atoms, 98 k-points, 5 steps) to 34 s (20 atoms, 49 k-points, 5 steps) on 4 vCPUs, summing to 67 s.", "r²SCAN single point with band energies, 3 runs (20 atoms, 256 k-points, spin-polarised): from 17 s (bands at 46 k-points) to 32 s (bands at 18 k-points) on 16 vCPUs (AMD EPYC), summing to 72 s.", "r²SCAN+SOC single point with band energies (20 atoms, 32 k-points, bands at 10 k-points): 59 s on 16 vCPUs (AMD EPYC).", "Together these used 73 vCPU-minutes."]}}